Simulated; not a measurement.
{"property": "capture of carriers at a defect's level", "host": "monoclinic HfO₂", "formula": "HfO2", "space_group": "P2_1/c", "defect": "Mo on a site of Hf", "symbol": "Mo_Hf", "level": "(+1/0)", "series": ["Capture at the levels of Mo_Hf in monoclinic HfO₂", "Capture at the (+1/0) level of Mo_Hf in monoclinic HfO₂, alone and with a neighbouring defect", "Capture at the (+1/0) level of defects on a site of Hf in monoclinic HfO₂", "Capture at the (+1/0) level of Mo on a cation's site, in several hosts"], "method": "Every value is calculated by DFT, and not measured, in our plane-wave PAW DFT code. Each is under its method's name: the screened hybrid HSE06; DD-r²SCAN, which is r²SCAN with a share of 1/ε∞ = 0.22 of unscreened exact exchange; the middle-range hybrid HISS; or plain r²SCAN, whose gap is too narrow. The cell has 144 sites, on r²SCAN's lattice, with one mean-value k-point and smooth cutoffs centred on 510 eV (HSE06 and HISS) and 540 eV (DD-r²SCAN and r²SCAN). Each charge's start came from a search of many sites, shapes and spins in r²SCAN and HSE06. HSE06 relaxed those starts. To find two states that a downhill path joins, one charge's structure is then given the other charge and relaxed. Each method relaxed both states at those spins, and followed each along the line through the minima, with closed shells kept unpolarised. Lower electronic states were searched for at both minima's structures, and not at the other points. The points take a looser SCF tolerance than the default, which moved a test's energy by under 0.2 meV. Where the carrier leaves its orbital on the defect, the difference of the two curves is extended as a straight line. Levels have Kumagai and Oba's correction (Phys. Rev. B 89, 195205), and count from that method's own band edges. The ions beyond the cell are added, as a second vibration that a point charge displaces, to the relaxation energies, Huang–Rhys factors, light, barriers and cross-sections. Cross-sections follow Alkauskas, Yan and Van de Walle (Phys. Rev. B 90, 075202), on each method's anharmonic curves. All take HSE06's electron–phonon coupling with the bands within 26 meV of the edge, uncorrected for the cell's charge, and a point charge's Sommerfeld factor at HSE06's harmonic mean mass. That analysis is by our own code. There is no spin–orbit coupling, dispersion term, vibrational entropy or narrowing of the gap by vibrations.", "lab_check": {"result": "This kind missed most of the marks that were set before it was compared with measurements. Only its levels passed. The figures are HSE06's, mostly for Si, Ge and GaN, and no gate oxide or silicon nitride was checked.", "levels": "Passed in HSE06 and DD-r²SCAN, and missed in the other two. 55 of 57 were found, and missed by 0.13 eV on average (10% of the gap), and by up to 0.67. DD-r²SCAN's missed by 0.13, HISS's by 0.18 and r²SCAN's by 0.28. Differences within a host missed by 0.14 eV, which is 90% of their mean size, though those over 0.2 eV had the right sign in 93% of pairs. The only three in oxides (Ga₂O₃ and ZnO) were all about 0.4 eV too shallow (34 to 71% of their depth). HSE06's gaps of GaN and AlN are 8% too narrow, and the other hybrids' 5 to 16% too wide. Oxides' gaps may be further off.", "relaxation_energies": "Missed. 20 were too large by 0.17 eV on average (53% of the measured mean), as an offset and not a factor, and the other hybrids' were larger still. In GaN about 0.07 eV of that comes from how the measured ones are defined. Changes within a host were good to 28%, and those over 0.1 eV had the right sign in 96% of pairs. Ten phonon energies were 37% too low, largely as they leave out the ions beyond the cell.", "light": "Missed. All 16 energies were too low, by 0.45 eV on average (17%; DD-r²SCAN's missed by 12% and HISS's by 11%) and by up to 1.3 in ZnO, though changes over 0.2 eV within a host all had the right sign. Ten widths in GaN were within 11% on average, but their order was unreliable.", "cross_sections": "Missed badly. 30 of 44 got a value. The 16 that release under three times their relaxation energy were off by a median factor of 10, and by up to 10⁵. The other 14 were off by a median factor of about 6,000, and by up to 10¹⁰ or more, nearly all too low, as were all 7 at attractive centres.", "barriers": "Missed. The cross-sections' own had a value for only 11, which missed by 0.02 eV on average, or as much as their size. Of the 16 classical barriers on the curves, 8 were under 0.1 eV, and the rest were 0.12 to 2.3 eV. So a high barrier or a small cross-section here doesn't show that the real capture is slow."}, "known_error": "A random sample, of 69 levels of 25 defects, was repeated in HSE06 in a cell about twice as large, at one k-point. In gaps over 2 eV the levels moved by 0.3% of the gap on average, the relaxation energies by 1.5% of their mean and the barriers by 5% of theirs. In narrower gaps those were 1.3%, 7% and 27%, the last mostly in a few cases. Cross-sections typically moved under twofold, but at worst by over 10⁵ (in Ge). By the later, fuller set of those repeats, about one in nine distances between the minima, and one in seven Huang–Rhys factors, moved by 10% or more. Searching 26 crossings in all coordinates changed their barriers by about 20% of their mean, and lowered 5 by over 0.1 eV. In a small cell, VASP's HSE06 repeated 172 sums of the two relaxation energies to 0.3% of their mean in the wider gaps, and to 0.5% in the narrower. In one more it ended in another electronic state, and was 55% higher. A barrier that rests on an extended curve is rough. Searching 47 defects again, with three times the random moves, found a state that was over 0.1 eV lower at 5 of their 154 stable charges (3%), all in oxides.", "definitions": "Q is the mass-weighted distance along the straight line from the higher charge's minimum (x = 0) to the lower's (x = 1). A charge's relaxation energy is its energy at the other's structure above its own minimum. Its phonon energy is from the cell's curvature along Q about that minimum, and its Huang–Rhys factor counts the phonons in its relaxation. A barrier on the curves is the least classical energy at which the two states meet, with the carrier at its band's edge. Tunnelling or a crossing off the line can make a real activation energy far lower, and a repulsive centre's field adds to it. Marcus's is (released − λ)²/4λ, for the mean relaxation energy λ, where the two are within twofold. A capture is inverted if it releases more than the final charge's relaxation energy. Light's energies are vertical ones, between the level and that band's edge. They're given where they lie in the gap and both charges keep the carrier on the defect, and don't show that it glows. A width is at half height, for a Gaussian. It takes one vibration along the line for all those in the cell, and so is narrower than they would give wherever soft and stiff ones both take part. A cross-section is for direct capture by many phonons alone, into one final structure, and is the coefficient over √(3kT/m), with the density-of-states mass. It leaves out capture through excited or hydrogen-like states, other vibrations, Auger capture and light, so a real one can be far larger. The carrier is taken to be in its band, though many oxides trap holes by themselves. A host's atom between the sites, with an empty site beside it, has sometimes just swung aside by about 1 Å, with its bonds whole. A small v is a vacancy.", "notes_with_values_in_HSE06_unless_they_name_another_method": ["In this host HSE06 traps a hole with no defect, about 0.11 eV from its band's edge. So a defect binds one only by as much as its level is deeper than that."], "band_gap_eV": {"HSE06": 5.72, "DD-r²SCAN": 6.58, "HISS": 6.58, "r²SCAN": 4.59}, "level_above_valence_band_eV": {"HSE06": 2.61, "DD-r²SCAN": 2.87, "HISS": 2.87, "r²SCAN": 2.02}, "distance_between_the_minima_u½Å": {"HSE06": 1.86, "DD-r²SCAN": 1.87, "HISS": 1.83, "r²SCAN": 1.8}, "longest_move_of_an_atom_Å": {"HSE06": 0.11, "DD-r²SCAN": 0.11, "HISS": 0.11, "r²SCAN": 0.1}, "part_of_each_relaxation_energy_from_ions_beyond_the_cell_eV": 0.28, "states": [{"charge": 1, "net_spin_μB": 1, "structure_in_HSE06": "One Mo lies on a 7-fold site of Hf, with 7 O at 1.88 to 2.26 Å.", "relaxation_energy_eV": {"HSE06": 0.98, "DD-r²SCAN": 1.01, "HISS": 1.06, "r²SCAN": 0.89}, "phonon_energy_meV": {"HSE06": 43, "DD-r²SCAN": 43, "HISS": 46, "r²SCAN": 41}, "Huang_Rhys_factor": {"HSE06": 20.0, "DD-r²SCAN": 20.0, "HISS": 20.0, "r²SCAN": 18.0}}, {"charge": 0, "net_spin_μB": 2, "structure_in_HSE06": "One Mo lies on a 7-fold site of Hf, with 7 O at 2.01 to 2.19 Å.", "relaxation_energy_eV": {"HSE06": 1.05, "DD-r²SCAN": 1.09, "HISS": 1.14, "r²SCAN": 0.95}, "phonon_energy_meV": {"HSE06": 42, "DD-r²SCAN": 43, "HISS": 45, "r²SCAN": 41}, "Huang_Rhys_factor": {"HSE06": 22.0, "DD-r²SCAN": 22.0, "HISS": 22.0, "r²SCAN": 20.0}}], "electron_capture": {"reaction": "Mo_Hf(+1) + e⁻ → Mo_Hf(0)", "centre": "attractive", "energy_released_eV": {"HSE06": 3.11, "DD-r²SCAN": 3.71, "HISS": 3.7, "r²SCAN": 2.57}, "Marcus's_barrier_eV": {"HSE06": 1.09, "DD-r²SCAN": 1.69, "HISS": 1.54, "r²SCAN": 0.74}, "emitted_light_eV": {"HSE06": 2.06, "DD-r²SCAN": 2.63, "HISS": 2.56, "r²SCAN": 1.62}, "its_width_at_0_K_eV": {"HSE06": 0.57, "DD-r²SCAN": 0.58, "HISS": 0.6, "r²SCAN": 0.54}, "absorbed_light_that_frees_the_carrier_eV": {"HSE06": 4.09, "DD-r²SCAN": 4.72, "HISS": 4.76, "r²SCAN": 3.46}, "doubts_on_the_cross_section": "An attractive centre often captures much faster through its hydrogen-like states.", "direct_multiphonon_cross_section_at_300_K_cm²": {"HSE06": 2.1e-23, "DD-r²SCAN": "under 1e-24", "HISS": "under 1e-24", "r²SCAN": 5.7e-21}, "in_HSE06": {"coupling_eV_per_u½Å": 0.0067, "coupling_taken_at": "Mo_Hf(0)", "Sommerfeld_factor_at_300_K": 10.0, "coefficient_at_300_K_cm³_per_s": 2e-16, "cross_section_cm²": {"150 K": 3.2e-24, "450 K": 2.5e-22}, "its_activation_energy_near_300_K_eV": 0.13}}, "hole_capture": {"reaction": "Mo_Hf(0) + h⁺ → Mo_Hf(+1)", "centre": "neutral", "energy_released_eV": {"HSE06": 2.61, "DD-r²SCAN": 2.87, "HISS": 2.87, "r²SCAN": 2.02}, "barrier_rests_on_an_extended_curve_in": "HSE06, DD-r²SCAN, HISS and r²SCAN", "Marcus's_barrier_eV": {"HSE06": 0.63, "DD-r²SCAN": 0.79, "HISS": 0.72, "r²SCAN": 0.33}, "emitted_light_eV": {"HSE06": 1.63, "DD-r²SCAN": 1.86, "HISS": 1.81, "r²SCAN": 1.13}, "its_width_at_0_K_eV": {"HSE06": 0.52, "DD-r²SCAN": 0.53, "HISS": 0.55, "r²SCAN": 0.5}, "absorbed_light_that_frees_the_carrier_eV": {"HSE06": 3.66, "DD-r²SCAN": 3.95, "HISS": 4.01, "r²SCAN": 2.97}, "direct_multiphonon_cross_section_at_300_K_cm²": {"HSE06": 1.1e-21, "DD-r²SCAN": 2.8e-23, "HISS": 1.2e-22, "r²SCAN": 1e-18}, "its_range_among_the_hybrids_in_decades": 1.6, "in_HSE06": {"coupling_eV_per_u½Å": 0.018, "coupling_taken_at": "Mo_Hf(+1)", "Sommerfeld_factor_at_300_K": 1.0, "coefficient_at_300_K_cm³_per_s": 7.3e-15, "cross_section_cm²": {"150 K": 2.6e-22, "450 K": 7.7e-21}, "its_activation_energy_near_300_K_eV": 0.1}}, "agreement_between_methods": {"the_level_lies": {"in the gap's lower half": "HSE06, DD-r²SCAN, HISS and r²SCAN"}, "the_lower_barrier_on_the_curves_is": {"the hole's": "HSE06, DD-r²SCAN, HISS and r²SCAN"}, "the_electron's_capture_is": {"inverted": "HSE06, DD-r²SCAN, HISS and r²SCAN"}, "the_hole's_capture_is": {"inverted": "HSE06, DD-r²SCAN, HISS and r²SCAN"}, "range_of_λ_among_the_hybrids_as_percent_of_its_mean": 8}, "atoms_in_HSE06": {"orbital_that_takes_the_carrier": "By Löwdin's projections at x = 0.5 and one k-point, which can make like atoms differ, it has 68% on Mo1 (mostly d) and 9% on O1 (mostly p), and 1% on the half of the atoms that is furthest from the defect.", "bonds_and_near_distances_that_change_most_Å_from_+1_to_0": ["O1–Mo1 1.885 → 2.042", "Hf2–O1 2.167 → 2.046", "Hf1–O1 2.198 → 2.111", "O4–Mo1 2.046 → 2.123", "O2–Mo1 1.933 → 2.009", "O7–Mo1 2.257 → 2.187"], "columns": "atom | place at x = 0, in Å from the defect's middle | move to x = 1, in Å | moments at x = 0 and 1, in μB | Bader charges likewise", "nearest_atoms": ["Mo1 | 0.00 0.00 0.00 | -0.05 0.05 0.03 | 0.81 1.61 | 2.67 2.37", "O3 | 0.68 -0.59 1.79 | 0.02 -0.04 0.01 | 0.01 0.03 | -1.27 -1.30", "O4 | -1.52 -1.02 0.92 | -0.08 -0.04 0.06 | 0.01 0.04 | -1.32 -1.35", "O5 | -0.62 1.47 -1.34 | -0.05 0.05 -0.07 | 0.03 0.04 | -1.33 -1.36", "O6 | -1.12 -0.96 -1.59 | -0.03 0.01 0.02 | 0.01 0.02 | -1.34 -1.35", "O7 | -1.10 1.57 1.19 | 0.00 0.01 -0.01 | 0.01 0.03 | -1.37 -1.37", "Hf1 | 0.38 -2.12 -2.64 | 0.02 0.03 0.05 | 0.01 0.01 | 2.77 2.77", "Hf2 | 2.89 -2.55 -0.43 | -0.04 0.02 -0.01 | 0.00 0.01 | 2.78 2.77"]}, "curves_in_HSE06": {"columns": "x | Q in u½Å | the cell's energy in eV above its own minimum, of Mo_Hf(+1) | of Mo_Hf(0). Brackets mark a point that the curve leaves out, as one charge's electrons are changing their state there or before it, and a dash one that wasn't obtained.", "points": ["-1.69 | -3.15 | 2.626 | (5.639)", "-1.28 | -2.38 | 1.422 | 4.249", "-0.86 | -1.61 | 0.618 | 2.791", "-0.44 | -0.82 | 0.151 | 1.620", "0.00 | 0.00 | 0.000 | 0.765", "0.25 | 0.47 | 0.046 | 0.425", "0.50 | 0.93 | 0.181 | 0.187", "0.75 | 1.40 | 0.398 | 0.046", "1.00 | 1.86 | 0.694 | 0.000", "1.43 | 2.67 | 1.379 | 0.136", "1.91 | 3.56 | (2.351) | 0.597", "2.40 | 4.47 | – | 1.401", "2.91 | 5.42 | – | 2.606"]}, "host_crystal": {"primitive_cell_Å": ["5.1136 0.0000 -0.0068", "0.0000 5.1816 0.0000", "-0.8647 0.0000 5.2237"], "supercell_matrix": [[-1, 2, -1], [1, 2, 1], [2, -1, -1]], "nearest_image_Å": 12.4, "means_over_directions_in_r²SCAN": {"optical_permittivity": 4.55, "static_permittivity": 17.6, "mean_longitudinal_optical_phonon_meV": 83}, "masses_of_one_band_and_valley_in_HSE06": {"electron": {"density_of_states": 1.6, "harmonic_mean": 1.3}, "hole": {"density_of_states": 3.1, "harmonic_mean": 2.7}}}, "run_times": ["HSE06 relaxation and search for lower electronic states in our DFT code, 3 runs (144 atoms): 31 to 44 s each on one H200.", "HSE06 in our DFT code: both charges' relaxations, the points of both curves, and the searches for lower electronic states (144 atoms): 284 s on one H200.", "HSE06 relaxation of the perfect supercell, and band edges in the primitive cell, in our DFT code (144 atoms): 19 s on one H200.", "HSE06 electron–phonon couplings with the band edges in our DFT code (144 atoms): 202 s on one H200.", "DD-r²SCAN in our DFT code: both charges' relaxations, the points of both curves, and the searches for lower electronic states (144 atoms): 378 s on one H200.", "DD-r²SCAN relaxation of the perfect supercell, and band edges in the primitive cell, in our DFT code (144 atoms): 17 s on one H200.", "HISS in our DFT code: both charges' relaxations, the points of both curves, and the searches for lower electronic states (144 atoms): 390 s on one H200.", "HISS relaxation of the perfect supercell, and band edges in the primitive cell, in our DFT code (144 atoms): 49 s on one H200.", "r²SCAN in our DFT code: both charges' relaxations, the points of both curves, and the searches for lower electronic states (144 atoms): 912 s on 32 vCPUs (AMD EPYC).", "r²SCAN relaxation of the perfect supercell, and band edges in the primitive cell, in our DFT code (144 atoms): 20 s on 32 vCPUs (AMD EPYC)."]}